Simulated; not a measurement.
{"formula": "TlAcCl4", "space_group": "Pnma", "property": "orbital make-up of the electronic states", "method": {"name": "r²SCAN+rVV10, with Löwdin's projections of the states", "program": "our DFT code", "known_error": "In our tests on 61 crystals, our DFT code and VASP agreed within 0.05 eV on a centre and 1 point on a share nine times in ten, but another choice of orbitals often changes a share by 10 to 60% of itself, and typically moves a centre by 0.1 eV, or by 0.3 for an early metal's d and 0.7 for a metal's p."}, "notes": ["Our DFT code projects the states on free atoms' orbitals, made orthogonal by Löwdin's method, and our own script averages over energy, so counts and shares are approximate.", "A shell's centre is the mean energy of the middle 80% of its filled states, over all its element's atoms, and its marks are the means around their 10% and 90% points. Its count includes its share of the bonds, so a formally empty shell has one too.", "Energies are from the valence-band top, and states are counted down to −12 eV, or −17 for Tl 6s, Tl 6p, Ac 6d and Cl 3p. A shell may have gaps between its marks, so its centre is a mean and needn't be a level. Weight in a distant band can pull a mark far out, and the centre too.", "The shares of the highest filled and the lowest empty state are means over any states that are degenerate with them. Those within 0.3 eV can differ, since a flatter band nearby can outweigh that state.", "The rest of the states lies in shells that aren't named, such as most elements' outer s, or in no orbital, as between the atoms. Most metals' empty p shells aren't projected on, so their neighbours' counts and shares take in part of that weight.", "The d shell of Ac is wide enough to take in part of the neighbours' states, so its weight in the filled states can be too high.", "The f shell of Ac is empty in the free atom, so its count is mixed in from other states, and its weight in the filled states depends much on the projection.", "These states are calculated without spin–orbit coupling, which would split Tl 6p.", "The remaining notes are on the crystal's structure and ground state.", "Without spin–orbit coupling, the gap in r²SCAN+rVV10 of a halide of Tl or Pb is typically about 10% too narrow.", "With spin–orbit coupling a gap in r²SCAN+rVV10 is usually too narrow, so it needn't be nearer the real one than the gap without."], "values": {"filled_shells": {"Tl 6s": {"electrons_per_atom": 1.9, "centre_eV": -2.84, "lower_mark_eV": -4.5, "upper_mark_eV": -0.4}, "Tl 6p": {"electrons_per_atom": 0.7, "centre_eV": null, "lower_mark_eV": null, "upper_mark_eV": -1.4}, "Ac 6d": {"electrons_per_atom": 1.6, "centre_eV": null, "lower_mark_eV": null, "upper_mark_eV": -1.9}, "Ac 5f": {"electrons_per_atom": 0.4, "centre_eV": -2.4, "lower_mark_eV": -3.9, "upper_mark_eV": -1.2}, "Cl 3p": {"electrons_per_atom": 5.4, "centre_eV": -2.19, "lower_mark_eV": -3.6, "upper_mark_eV": -1.1}}, "shares_within_0.3_eV_of_the_valence_band_top_percent": {"Cl 3p": 61, "Tl 6s": 35, "Tl 6p": 1, "Ac 5f": 1, "Ac 6d": 1, "the rest": 1}, "shares_within_0.3_eV_of_the_conduction_band_bottom_percent": {"Tl 6p": 70, "Ac 6d": 11, "Cl 3p": 5, "Ac 5f": 1, "the rest": 12}, "shares_of_the_highest_filled_state_percent": {"Cl 3p": 62, "Tl 6s": 36, "Ac 5f": 1, "Tl 6p": 1, "the rest": 1}, "shares_of_the_lowest_empty_state_percent": {"Tl 6p": 73, "Ac 6d": 9, "Cl 3p": 4, "Ac 5f": 1, "the rest": 13}}, "structure": {"cell": {"a": 7.767, "b": 4.521, "c": 19.298}, "sites": [["Tl", "4c", 0.2159, 0.25, 0.2075], ["Ac", "4c", 0.2521, 0.25, 0.9386], ["Cl", "4c", 0.0103, 0.25, 0.0644], ["Cl", "4c", 0.0925, 0.25, 0.3601], ["Cl", "4c", 0.0854, 0.25, 0.7986], ["Cl", "4c", 0.1444, 0.25, 0.54]], "relaxed_in": "r²SCAN+rVV10", "starting_structure": "a calculated one from the Alexandria database"}, "ground_state": {"method": "r²SCAN+rVV10", "program": "our DFT code", "energy_above_hull_meV_per_atom": 0, "magnetic_order": "none"}, "notes_on_the_results": {"notes": ["Part of Tl 6p lies far down, among the s bands, which pull its lower mark down to −14.8 eV, and can pull its centre too, which comes out at −4.79 eV, so neither is given as a value.", "Part of Ac 6d lies far down, among the s bands, which pull its lower mark down to −14.8 eV, and can pull its centre too, which comes out at −5.24 eV, so neither is given as a value."]}, "run_times": {"this_property": ["Our DFT code, r²SCAN+rVV10 single point with density of states (24 atoms, 72 k-points, 252-point k-mesh for the density of states): 1.8 min on 16 vCPUs (Intel Xeon)."]}}